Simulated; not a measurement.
{"formula": "Cu2Fe3Ti(PO4)6", "space_group": "P1", "property": "orbital make-up of the electronic states", "method": {"name": "r²SCAN+U (U = 3 eV on Cu, 2.5 eV on Fe and 1.4 eV on Ti), with Löwdin's projections of the states", "program": "our DFT code", "known_error": "In our tests on eleven compounds of Cr to Ni, VASP's U, which acts on other orbitals than our DFT code's, gave the d states 1 to 9 points more of the valence edge, in one made the lowest empty state another band's, and moved the d states' centre up by up to 0.4 eV and the anion's p down by up to 0.6 in the five where those were compared, while another choice of orbitals often changes a share by 10 to 60% of itself."}, "notes": ["Our DFT code projects the states on free atoms' orbitals, made orthogonal by Löwdin's method, and our own script averages over energy, so counts and shares are approximate.", "A shell's centre is the mean energy of the middle 80% of its filled states, over all its element's atoms, and its marks are the means around their 10% and 90% points. Its count includes its share of the bonds, so a formally empty shell has one too.", "What a shell has below the lowest energy that is counted, as in the 2s bands of N, O and F, is left out, so its count can be short.", "Energies are from the Fermi level, and states are counted down to −12 eV. A shell may have gaps between its marks, so its centre is a mean and needn't be a level. Weight in a distant band can pull a mark far out, and the centre too.", "The U lowers the filled states of the shell that it acts on and raises the empty ones, so these figures depend on its size.", "Densities of states are of both spins, and are converged to about 5%, except beside narrow peaks and in dips. Those at the Fermi level are averaged over about 0.1 eV, so beside a steep edge they take in its tail.", "The rest of the states lies in shells that aren't named, such as most elements' outer s, or in no orbital, as between the atoms. Most metals' empty p shells aren't projected on, so their neighbours' counts and shares take in part of that weight.", "The remaining notes are on the crystal's structure and ground state.", "r²SCAN+U can choose the wrong magnetic order, or give one to a crystal that really has none.", "With a U, an order of the d orbitals can distort a crystal far more than it really does."], "caution": "The crystal's structure or ground state is in some doubt; see the notes after the results.", "structure": {"cell": {"a": 8.305, "b": 8.32, "c": 8.554, "alpha": 92.48, "beta": 117.91, "gamma": 118.28}, "sites": [["Cu", "1a", 0, 0, 0], ["Cu", "1a", 0.0031, 0.5023, 0.5077], ["Fe", "1a", 0.2921, 0.3605, 0.6546], ["Fe", "1a", 0.2925, 0.8593, 0.1547], ["Fe", "1a", 0.7163, 0.1468, 0.8601], ["Ti", "1a", 0.7084, 0.6419, 0.3572], ["P", "1a", 0.2019, 0.4582, 0.2554], ["P", "1a", 0.2127, 0.9454, 0.4713], ["P", "1a", 0.4775, 0.2436, 0.0376], ["P", "1a", 0.5212, 0.7573, 0.9711], ["P", "1a", 0.7908, 0.0578, 0.5417], ["P", "1a", 0.7965, 0.5465, 0.7548], ["O", "1a", 0.0263, 0.7438, 0.4445], ["O", "1a", 0.0415, 0.2601, 0.0953], ["O", "1a", 0.1665, 0.4471, 0.4175], ["O", "1a", 0.1727, 0.6124, 0.185], ["O", "1a", 0.179, 0.9371, 0.2765], ["O", "1a", 0.1844, 0.1081, 0.5078], ["O", "1a", 0.2981, 0.0841, 0.0594], ["O", "1a", 0.3396, 0.5984, 0.7782], ["O", "1a", 0.359, 0.3064, 0.8847], ["O", "1a", 0.406, 0.8291, 0.0185], ["O", "1a", 0.4263, 0.9797, 0.6243], ["O", "1a", 0.4365, 0.5146, 0.3278], ["O", "1a", 0.57, 0.5015, 0.6845], ["O", "1a", 0.5729, 0.0219, 0.3913], ["O", "1a", 0.5985, 0.1778, 0.9953], ["O", "1a", 0.6283, 0.6859, 0.1253], ["O", "1a", 0.6538, 0.4055, 0.232], ["O", "1a", 0.7075, 0.9168, 0.9586], ["O", "1a", 0.8095, 0.8928, 0.4832], ["O", "1a", 0.8246, 0.0597, 0.7337], ["O", "1a", 0.8254, 0.3898, 0.8178], ["O", "1a", 0.8336, 0.5621, 0.5908], ["O", "1a", 0.9667, 0.7452, 0.9172], ["O", "1a", 0.9711, 0.2578, 0.5626]], "relaxed_in": "r²SCAN+U (U = 3 eV on Cu, 2.5 eV on Fe and 1.4 eV on Ti)", "starting_structure": "a calculated one from the Materials Project"}, "values": {"filled_shells": {"Cu 3d": {"electrons_per_atom": 9.2, "centre_eV": -3.6, "lower_mark_eV": -5.6, "upper_mark_eV": -1.8}, "Fe 3d": {"electrons_per_atom": 5.6, "centre_eV": -5.77, "lower_mark_eV": -7.8, "upper_mark_eV": -1.9}, "Ti 3d": {"electrons_per_atom": 1.9, "centre_eV": -4.14, "lower_mark_eV": -7.4, "upper_mark_eV": -1.2}, "P 3p": {"electrons_per_atom": 1.0, "centre_eV": -5.22, "lower_mark_eV": -7.1, "upper_mark_eV": -2.4}, "O 2p": {"electrons_per_atom": 5.1, "centre_eV": -3.04, "lower_mark_eV": -7.0, "upper_mark_eV": -0.6}}, "states_at_the_fermi_level_per_eV_per_atom": 0.12, "mean_states_per_eV_per_atom_in_ranges_from_the_fermi_level": {"−1.5 to 0 eV": 0.71, "−0.3 to 0 eV": 0.41, "0 to 0.3 eV": 0.092, "0 to 1.5 eV": 0.018}, "shares_at_the_fermi_level_percent": {"O 2p": 89, "Fe 3d": 6, "Cu 3d": 3, "the rest": 2}, "states_at_the_fermi_level_per_eV_per_atom_of_its_element": {"Cu 3d": 0.055, "Fe 3d": 0.091, "Ti 3d": 0.007, "P 3p": 0.002, "O 2p": 0.16}}, "ground_state": {"method": "r²SCAN+U", "program": "our DFT code", "energy_above_hull_meV_per_atom": 54, "magnetic_order": "ferrimagnetic", "kind_of_order_is_decided_in_this_method": false}, "notes_on_the_results": {"notes": ["Within 1.5 eV of the Fermi level the density of states, per eV and atom and averaged over about 0.1 eV, is highest (1.07) at −0.65 eV. Unaveraged, it is under 0.002, as in a gap or a very light band, from about +0.27 to +1.62 eV.", "The remaining notes are on the crystal's structure and ground state.", "The crystal's relaxation began in space group R3 with 36 atoms in the primitive cell, and didn't keep that symmetry.", "The magnetic order is undecided, since the lowest states are too close to rank with confidence.", "The electrons with a U may settle in several states, and this is the lowest that a search found in this cell.", "The ground state's Fermi level lies about 0.3 eV below a gap of about 1.4 eV, with 1 hole between them for every 36 atoms.", "The crystal comes out as a metal with its U, which suits insulators: a U favours moments, and an order of charges or orbitals that would open a gap can be missed."]}, "run_times": {"this_property": ["Our DFT code, r²SCAN+U single point with density of states (36 atoms, 150 k-points, 1,100-point k-mesh for the density of states, spin-polarised): 25 min on 16 vCPUs (AMD EPYC)."]}}